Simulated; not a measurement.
{"formula": "InS", "space_group": "Pnnm", "property": "orbital make-up of the electronic states", "method": {"name": "r²SCAN, with Löwdin's projections of the states", "program": "our DFT code", "known_error": "In our tests on 61 crystals, our DFT code and VASP agreed within 0.05 eV on a centre and 1 point on a share nine times in ten, but another choice of orbitals often changes a share by 10 to 60% of itself, and typically moves a centre by 0.1 eV, or by 0.3 for an early metal's d and 0.7 for a metal's p."}, "notes": ["Our DFT code projects the states on free atoms' orbitals, made orthogonal by Löwdin's method, and our own script averages over energy, so counts and shares are approximate.", "A shell's centre is the mean energy of the middle 80% of its filled states, over all its element's atoms, and its marks are the means around their 10% and 90% points. Its count includes its share of the bonds, so a formally empty shell has one too.", "Energies are from the valence-band top, and states are counted down to −17 eV. A shell may have gaps between its marks, so its centre is a mean and needn't be a level. Weight in a distant band can pull a mark far out, and the centre too.", "The shares of the highest filled and the lowest empty state are means over any states that are degenerate with them. Those within 0.3 eV can differ, since a flatter band nearby can outweigh that state.", "The rest of the states lies in shells that aren't named, such as most elements' outer s, or in no orbital, as between the atoms.", "These states are calculated without spin–orbit coupling, which would split In 5p.", "The remaining notes are on the crystal's structure and ground state.", "The gap in r²SCAN is typically 20 to 30% too narrow, by our tests."], "caution": "The crystal's structure or ground state is in some doubt; see the notes after the results.", "structure": {"cell": {"a": 4.706, "b": 10.657, "c": 3.964}, "sites": [["In", "4g", 0.124, 0.1194, 0], ["S", "4g", 0.0419, 0.6552, 0]], "relaxed_in": "r²SCAN", "starting_structure": "a measured one from the Crystallography Open Database"}, "values": {"filled_shells": {"In 5s": {"electrons_per_atom": 1.1, "centre_eV": -5.03, "lower_mark_eV": -9.8, "upper_mark_eV": -1.5}, "In 5p": {"electrons_per_atom": 1.6, "centre_eV": null, "lower_mark_eV": null, "upper_mark_eV": -0.8}, "S 3p": {"electrons_per_atom": 4.6, "centre_eV": -2.44, "lower_mark_eV": -5.3, "upper_mark_eV": -0.8}}, "shares_within_0.3_eV_of_the_valence_band_top_percent": {"S 3p": 72, "In 5p": 16, "In 5s": 9, "the rest": 3}, "shares_within_0.3_eV_of_the_conduction_band_bottom_percent": {"In 5s": 48, "S 3p": 28, "In 5p": 11, "the rest": 12}, "shares_of_the_highest_filled_state_percent": {"S 3p": 76, "In 5p": 12, "In 5s": 10, "the rest": 2}, "shares_of_the_lowest_empty_state_percent": {"In 5s": 49, "S 3p": 27, "In 5p": 12, "the rest": 12}}, "ground_state": {"method": "r²SCAN", "program": "our DFT code", "energy_above_hull_meV_per_atom": 0, "magnetic_order": "none"}, "notes_on_the_results": {"notes": ["Part of In 5p lies far down, among the s bands, which pull its lower mark down to −12.5 eV, and can pull its centre too, which comes out at −4.18 eV, so neither is given as a value.", "The remaining notes are on the crystal's structure and ground state.", "Its volume ends 7% larger than in the measured structure from which it began, which is beyond the usual error."]}, "run_times": {"this_property": ["Our DFT code, r²SCAN single point with density of states (8 atoms, 126 k-points, 1,008-point k-mesh for the density of states): 14 s on 16 vCPUs (AMD EPYC)."]}}